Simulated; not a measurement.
{"formula": "BaSr3Ni2", "space_group": "C2/m", "property": "orbital make-up of the electronic states", "method": {"name": "r²SCAN+rVV10, with Löwdin's projections of the states", "program": "our DFT code", "known_error": "In our tests on 61 crystals, our DFT code and VASP agreed within 0.05 eV on a centre and 1 point on a share nine times in ten, but another choice of orbitals often changes a share by 10 to 60% of itself, and typically moves a centre by 0.1 eV, or by 0.3 for an early metal's d and 0.7 for a metal's p."}, "notes": ["Our DFT code projects the states on free atoms' orbitals, made orthogonal by Löwdin's method, and our own script averages over energy, so counts and shares are approximate.", "A shell's centre is the mean energy of the middle 80% of its filled states, over all its element's atoms, and its marks are the means around their 10% and 90% points. Its count includes its share of the bonds, so a formally empty shell has one too.", "Energies are from the Fermi level, and states are counted down to −12 eV, or −17 for Ba 5p. A shell may have gaps between its marks, so its centre is a mean and needn't be a level. Weight in a distant band can pull a mark far out, and the centre too.", "Densities of states are of both spins, and are converged to about 5%, except beside narrow peaks and in dips. Those at the Fermi level are averaged over about 0.1 eV, so beside a steep edge they take in its tail.", "The rest of the states lies in shells that aren't named, such as most elements' outer s, or in no orbital, as between the atoms. Most metals' empty p shells aren't projected on, so their neighbours' counts and shares take in part of that weight.", "The empty d shells of Ba and Sr are projected on for the shares, and not for the counts.", "The d shells of Ba and Sr are wide enough to take in part of the neighbours' states, so their weight at the Fermi level can be too high.", "These states are calculated without spin–orbit coupling, which would split Ba 5p."], "caution": "The crystal's structure or ground state is in some doubt; see the notes after the results.", "structure": {"cell": {"a": 19.071, "b": 4.202, "c": 14.015, "beta": 125.28}, "sites": [["Ba", "4i", 0.16, 0, 0.2642], ["Sr", "4i", 0.1584, 0, 0.768], ["Sr", "4i", 0.4062, 0, 0.0501], ["Sr", "4i", 0.4084, 0, 0.5464], ["Ni", "4i", 0.2399, 0, 0.5219], ["Ni", "4i", 0.2417, 0, 0.0244]], "relaxed_in": "r²SCAN+rVV10", "starting_structure": "a calculated one from the Alexandria database"}, "values": {"filled_shells": {"Ba 5p": {"electrons_per_atom": 6.0, "centre_eV": -14.2, "lower_mark_eV": -14.4, "upper_mark_eV": -14.1}, "Ni 3d": {"electrons_per_atom": 9.1, "centre_eV": -1.69, "lower_mark_eV": -2.6, "upper_mark_eV": -0.7}}, "states_at_the_fermi_level_per_eV_per_atom": 0.73, "mean_states_per_eV_per_atom_in_ranges_from_the_fermi_level": {"−1.5 to 0 eV": 1.31, "−0.3 to 0 eV": 0.69, "0 to 0.3 eV": 0.9, "0 to 1.5 eV": 1.12}, "shares_at_the_fermi_level_percent": {"Sr 4d": 38, "Ni 3d": 22, "Ba 5d": 18, "the rest": 22}, "states_at_the_fermi_level_per_eV_per_atom_of_its_element": {"Ba 5d": 0.79, "Sr 4d": 0.55, "Ni 3d": 0.49}}, "ground_state": {"method": "r²SCAN+rVV10", "program": "our DFT code", "energy_above_hull_meV_per_atom": 51, "magnetic_order": "ferrimagnetic", "kind_of_order_is_decided_in_this_method": false}, "notes_on_the_results": {"notes": ["Within 1.5 eV of the Fermi level the density of states, per eV and atom and averaged over about 0.1 eV, is highest (2.24) at −1.45 eV. It stays above half of that from −2.68 to −0.73 eV, which reaches beyond those 1.5 eV. Within 1.5 eV of the Fermi level it is lowest (0.70) at −0.10 eV.", "The remaining notes are on the crystal's structure and ground state.", "DFT often gives a metal weak moments that the real one lacks, so this one's may not be real.", "In its magnetic order, a distortion shifts atoms by up to 0.01 Å, which is averaged out in the structure that is given."]}, "run_times": {"this_property": ["Our DFT code, r²SCAN+rVV10 single point with density of states, with its SCF unconverged, 2 runs (24 atoms, 81 k-points, 400-point k-mesh for the density of states, spin-polarised): 12 to 13 min each on 16 vCPUs (AMD EPYC).", "Our DFT code, r²SCAN+rVV10 single point with density of states, 2 runs (24 atoms, 81 k-points, 400-point k-mesh for the density of states, spin-polarised): 29 to 40 min each on 32 vCPUs (AMD EPYC).", "Together these used 44 vCPU-hours.", "Of these, the runs added for the analysis of the shells (methods run: r²SCAN+rVV10) used 25 vCPU-hours.", "Of these, the runs added for the analysis of the Fermi level (methods run: r²SCAN+rVV10) used 19 vCPU-hours.", "A calculation may also rest on runs that weren't added for it."]}}